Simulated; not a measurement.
{"formula": "C10H15NO", "space_group": "P2_1", "property": "band gap", "method": {"name": "HSE06, without phonons or spin–orbit coupling, but for the values that name the coupling", "program": "dft", "known_error": "In our tests on crystals of molecules or rare-gas atoms, HSE06's gap was 2 to 4.6 eV narrower than our G₀W₀'s and 3.8 narrower than one measured band gap, though 0.3 above one edge of absorption."}, "notes": ["HSE06's band edges were sought on its k-mesh, at points where the ground state's bands lie at or near their edges, and where its own levels pointed to a narrower gap. So a place that symmetry doesn't fix is usually taken from those bands, and is only rough.", "Coordinates of k are in the reciprocal axes of the conventional cell."], "caution": "The crystal's structure or ground state is in some doubt; see the notes after the results.", "values": {"band_gap_eV": 5.84, "gap_type": "indirect", "valence_top_at": "zone-boundary point k = (0.5, 0, 0)", "conduction_bottom_at": "Γ", "least_direct_gap_eV": 5.87, "least_direct_gap_at": "near k = (0.25, 0, −0.08)", "band_gap_with_spin_orbit_eV": 5.84}, "structure": {"cell": {"a": 6.5, "b": 7.009, "c": 9.467, "beta": 94.16}, "sites": [["C", "2a", 0.0502, 0, 0.3054], ["C", "2a", 0.0429, 0.4179, 0.8346], ["C", "2a", 0.1249, 0.5965, 0.6189], ["C", "2a", 0.1584, 0.5808, 0.9168], ["C", "2a", 0.1974, 0.261, 0.8056], ["C", "2a", 0.2235, 0.5277, 0.0612], ["C", "2a", 0.2782, 0.4824, 0.1812], ["C", "2a", 0.3345, 0.236, 0.5669], ["C", "2a", 0.3446, 0.6389, 0.8297], ["C", "2a", 0.3567, 0.3416, 0.7067], ["H", "2a", 0.0797, 0.8631, 0.1041], ["H", "2a", 0.0517, 0.7018, 0.9193], ["H", "2a", 0.1234, 0.8857, 0.3697], ["H", "2a", 0.1113, 0.7522, 0.6211], ["H", "2a", 0.1714, 0.1027, 0.2855], ["H", "2a", 0.1241, 0.5551, 0.5076], ["H", "2a", 0.1148, 0.1397, 0.7556], ["H", "2a", 0.1739, 0.248, 0.5234], ["H", "2a", 0.274, 0.2093, 0.905], ["H", "2a", 0.3309, 0.4395, 0.2867], ["H", "2a", 0.35, 0.7938, 0.8178], ["H", "2a", 0.3632, 0.0845, 0.5886], ["H", "2a", 0.4902, 0.5936, 0.8845], ["H", "2a", 0.5141, 0.3218, 0.7534], ["H", "2a", 0.4761, 0.6941, 0.5844], ["O", "2a", 0.4701, 0.3047, 0.4684], ["N", "2a", 0.3288, 0.5506, 0.689]], "relaxed_in": "r²SCAN+rVV10", "starting_structure": "a measured one from the Crystallography Open Database"}, "ground_state": {"method": "r²SCAN+rVV10", "program": "dft", "energy_above_hull_meV_per_atom": 213, "band_gap_eV": 4.78, "magnetic_order": "none"}, "notes_on_the_results": {"notes": ["Spin–orbit coupling doesn't change the gap in r²SCAN on this structure, and so is taken not to change HSE06's.", "The remaining notes are on the crystal's structure and ground state.", "Its volume ends 9% smaller and its cell's a ends 7% shorter than in the measured structure from which it began. The calculation leaves out thermal and zero-point expansion."]}, "run_times": {"this_property": ["HSE06 single point with band energies (54 atoms, 12 k-points, bands at 8 k-points): 27 s on 16 vCPUs (AMD EPYC).", "r²SCAN single point, 2 runs (54 atoms): 10 s (24 k-points) and 14 s (96 k-points) on 16 vCPUs (AMD EPYC).", "r²SCAN single point with band energies, 3 runs (54 atoms, 24 k-points): from 11 s (bands at 11 k-points) to 26 s (bands at 79 k-points) on 16 vCPUs (AMD EPYC), summing to 51 s.", "r²SCAN+SOC single point with band energies (54 atoms, 24 k-points, with a search for the band edges over many further k-points): 82 s on 16 vCPUs (AMD EPYC).", "Together these used 49 vCPU-minutes.", "Of these, the runs added for a study of the band edges with spin–orbit coupling (methods run: r²SCAN, r²SCAN+SOC) used 42 vCPU-minutes.", "A calculation may also rest on runs that weren't added for it."]}}